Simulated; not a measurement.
{"formula": "CoBO3", "space_group": "R-3c", "property": "band gap", "method": {"name": "HSE06, without phonons or spin–orbit coupling, but for the values that name the coupling", "program": "dft", "known_error": "In our tests on eight compounds of Cr, Fe, Co or Ni without moments, HSE06's gap was always wider than the measured one, by 0.5 to 2.3 eV, about as much as it lay above plain r²SCAN's."}, "notes": ["If this gap lies between the filled and the empty d levels of Co, HSE06 may overstate it, since in pyrite it sets such levels over 1 eV farther apart than GW does (Zhang and Jiang, 2021, Front. Chem. 9, 747972).", "HSE06's band edges were sought on its k-mesh, at points where the ground state's bands lie at or near their edges, and where its own levels pointed to a narrower gap. So a place that symmetry doesn't fix is usually taken from those bands, and is only rough.", "Coordinates of k are in the reciprocal axes of the conventional cell."], "structure": {"cell": {"a": 4.456, "c": 13.67}, "sites": [["Co", "6b", 0, 0, 0], ["B", "6a", 0, 0, 0.25], ["O", "18e", 0.3081, 0, 0.25]], "relaxed_in": "r²SCAN+U (U = 2.3 eV on Co)", "starting_structure": "a calculated one from the Open Quantum Materials Database"}, "values": {"band_gap_eV": 3.25, "gap_type": "indirect", "valence_top_at": "near k = (0.22, 0.39, 1)", "conduction_bottom_at": "zone-boundary point k = (0, 0.5, 1)", "least_direct_gap_eV": 3.31, "least_direct_gap_at": "zone-boundary point k = (0, 0.5, 1)", "band_gap_with_spin_orbit_eV": 3.25}, "ground_state": {"method": "r²SCAN+U", "program": "dft", "energy_above_hull_meV_per_atom": 49, "band_gap_eV": 1.86, "magnetic_order": "none"}, "notes_on_the_results": {"notes": ["Spin–orbit coupling doesn't change the gap in r²SCAN on this structure, and so is taken not to change HSE06's."]}, "run_times": {"this_property": ["HSE06 single point with band energies (10 atoms, 100 k-points, bands at 4 k-points): 12 s on 16 vCPUs (AMD EPYC).", "r²SCAN single point, 2 runs (10 atoms): 6 s (100 k-points) and 8 s (675 k-points) on 4 vCPUs (AMD EPYC).", "r²SCAN single point with band energies, 3 runs (10 atoms, 100 k-points): from 5 s (bands at 29 k-points) to 10 s (bands at 91 k-points) on 4 vCPUs (AMD EPYC), summing to 20 s.", "r²SCAN+SOC single point with band energies (10 atoms, 100 k-points, with a search for the band edges over many further k-points): 6 s on 16 vCPUs (Intel Xeon).", "Together these used 7.1 vCPU-minutes.", "Of these, the runs added for a hybrid functional (methods run: HSE06) used 3.2 vCPU-minutes.", "Of these, the runs added for a study of the band edges with spin–orbit coupling (methods run: r²SCAN, r²SCAN+SOC) used 3.9 vCPU-minutes.", "A calculation may also rest on runs that weren't added for it."]}}